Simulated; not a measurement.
{"formula": "Sr3FeO4F", "space_group": "I4/mcm", "property": "lattice thermal conductivity", "of": {"temperature_K": 300}, "method": {"name": "harmonic phonons by finite displacements in r²SCAN+U", "program": "Our DFT code for the forces and phonopy 4.13 for the interpolation, with our own scripts for the force constants and sums", "known_error": "In our tests of r²SCAN, 11 of 136 crystals with a measured structure had an imaginary mode, and in 7 crystals whose lowest mode was at 20i to 73i cm⁻¹, VASP's lay within 9 cm⁻¹ of it."}, "notes": ["Wavevectors q are in the reciprocal axes of the conventional cell.", "The remaining notes are on the crystal's structure and ground state.", "In our tests on oxides, the gap in r²SCAN with a U missed measured ones by 0.5 eV on average, and was about as often too wide as too narrow.", "r²SCAN+U can choose the wrong magnetic order, or give one to a crystal that really has none."], "caution": "Some of these results are doubtful; see the notes after them.", "values": {"conductivity_W_per_m_K": null}, "structure": {"cell": {"a": 6.775, "c": 11.459}, "sites": [["Sr", "4a", 0, 0, 0.25], ["Sr", "8h", 0.165, 0.665, 0], ["Fe", "4b", 0, 0.5, 0.25], ["O", "16l", 0.1495, 0.6495, 0.3564], ["F", "4c", 0, 0, 0]], "relaxed_in": "r²SCAN+U (U = 2.5 eV on Fe)", "starting_structure": "a guess, made by putting other elements into another crystal's structure, and relaxing or resizing it with learned potentials"}, "ground_state": {"method": "r²SCAN+U", "program": "our DFT code", "energy_above_hull_meV_per_atom": 12, "magnetic_order": "antiferromagnetic"}, "notes_on_the_results": {"notes": ["No conductivity was calculated, since the Boltzmann equation needs every phonon to be real.", "There are imaginary modes at 1 of the 4 wavevectors that were calculated. The lowest calculated mode is 61i cm⁻¹ at the zone-boundary point q = (0, 0, 1). It has 55% of its kinetic energy on F and 43% on O. F moves furthest. So the crystal would distort at 0 K, unless zero-point motion prevents it. Heat can make such a structure stable, which harmonic phonons can't show."]}, "run_times": {"this_property": ["Our DFT code, r²SCAN+U single point (18 atoms, 4×4×4 k-mesh, spin-polarised): 42 s on 4 vCPUs (AMD EPYC).", "Our DFT code, r²SCAN+U single point, 41 runs (spin-polarised): from 14 s (18 atoms, 4×4×4 k-mesh) to 47 s (36 atoms, 32 k-points) on 16 vCPUs, summing to 23 min.", "Our DFT code, PBEsol+U single point, 2 runs (18 atoms, spin-polarised): 17 s (32 k-points) and 31 s (144 k-points) on 4 vCPUs (AMD EPYC).", "Our DFT code, PBEsol+U relaxation (18 atoms, 32 k-points, spin-polarised, 5 steps): 21 s on 4 vCPUs (Intel Xeon).", "Our DFT code, PBEsol+U single point with band energies (18 atoms, 144 k-points, bands at 43 k-points, spin-polarised): 19 s on 16 vCPUs (AMD EPYC).", "Our DFT code, PBEsol+U single point with band energies (18 atoms, 144 k-points, bands at 12 k-points, spin-polarised): 40 s on 4 vCPUs (AMD EPYC).", "Our DFT code, PBEsol+U DFPT permittivity and Born charges with their ground state (18 atoms, 75 k-points, further k-points of its own for the field's response, spin-polarised): 27 s on 16 vCPUs (AMD EPYC).", "phonopy, phonon spectrum and thermal properties from given force constants (18 atoms): 3 s on 4 vCPUs (AMD EPYC).", "phonopy, phonon density of states from given force constants (18 atoms): 2 s on 4 vCPUs (AMD EPYC).", "Together these used 6.4 vCPU-hours."]}}